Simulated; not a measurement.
{"formula": "LiBiPd2O4", "space_group": "P4/nmm", "property": "band gap", "method": {"name": "HSE06, without phonons or spin–orbit coupling, but for the values that name the coupling", "program": "dft", "known_error": "We have no test on such crystals, and in our tests on nine compounds of Pd, Pt or Ir without moments, none an oxide, fluoride or chloride, HSE06 missed the measured gap by 0.3 eV on average, either way."}, "notes": ["The change that spin–orbit coupling makes to the gap is from HSE06 made self-consistent with it."], "values": {"band_gap_eV": 1.67, "gap_type": "indirect", "valence_top_at": "Z", "conduction_bottom_at": "A", "least_direct_gap_eV": 2.19, "least_direct_gap_at": "A", "band_gap_with_spin_orbit_eV": 1.65, "least_direct_gap_with_spin_orbit_eV": 2.19}, "structure": {"origin_choice": 2, "cell": {"a": 6.906, "c": 4.364}, "sites": [["Li", "2a", 0.75, 0.25, 0], ["Bi", "2c", 0.25, 0.25, -0.0103], ["Pd", "4e", 0, 0, 0.5], ["O", "8i", 0.25, 0.5239, 0.2622]], "relaxed_in": "r²SCAN", "starting_structure": "a measured one from the Crystallography Open Database"}, "ground_state": {"method": "r²SCAN", "program": "dft", "energy_above_hull_meV_per_atom": 0, "band_gap_eV": 0.6, "band_gap_with_spin_orbit_eV": 0.6, "magnetic_order": "none"}, "run_times": {"this_property": ["HSE06 single point, 2 runs (16 atoms): 10 s (16 k-points) and 19 s (64 k-points) on 16 vCPUs (AMD EPYC).", "HSE06+SOC single point (16 atoms, 16 k-points): 52 s on 16 vCPUs (AMD EPYC).", "Together these used 22 vCPU-minutes."]}}